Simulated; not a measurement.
{"formula": "Ba5Ta4O15", "space_group": "P-3m1", "property": "core-level binding energy in X-ray photoemission", "of": {"line": "Ba 3d5/2"}, "method": {"name": "HSE06 without the valence electrons' spin–orbit coupling, with a core electron taken out of one atom in a supercell of 72 atoms, and the valence electrons relaxed (ΔSCF)", "program": "dft", "known_error": "In our tests without moments, this calculation in HSE06 put 15 measured lines of elements past Ti too low by 0.4 to 2.8 eV, and in our runs it put the 3d lines of Ba and Cs about 5 eV below estimates that add r²SCAN's shift to the metal's measured line, so only differences between one element's crystals should be set against measurements."}, "notes": ["The hole leaves the supercell charged. The DFT code adds 0.45 eV for its periodic images, with the electrons' permittivity of 4.1 to 4.5 that it gives in r²SCAN.", "Counted from the valence band's top, an energy tells as much of that top as of the atom's charge, and a spectrum that is counted from the Fermi level would lie higher.", "The sites of Ba are numbered as the structure lists them, and a value without a site is the mean over its atoms.", "The energies are the calculation's own, with no measured line to set their scale. In the supercell, the DFT code's search for a lower state of the electrons was off. Satellites, vibrations and surfaces are left out.", "The remaining notes are on the crystal's structure and ground state.", "In a wide-gap oxide of Ti, V, Nb, Ta, Mo or W, the gap in r²SCAN is typically 0 to 15% below the measured edge of absorption, by our tests.", "With spin–orbit coupling a gap in r²SCAN is usually too narrow, so it needn't be nearer the real one than the gap without."], "values": {"binding_energy_from_the_valence_band_top_eV": 772.87, "binding_energy_from_the_valence_band_top_by_site_eV": {"Ba1": 772.79, "Ba2": 772.6, "Ba3": 773.17}, "counted_from": "the valence band's top"}, "structure": {"cell": {"a": 5.8, "c": 11.85}, "sites": [["Ba", "1a", 0, 0, 0], ["Ba", "2d", "1/3", "2/3", 0.2114], ["Ba", "2d", "1/3", "2/3", 0.5681], ["Ta", "2c", 0, 0, 0.3137], ["Ta", "2d", "1/3", "2/3", 0.8962], ["O", "3e", 0.5, 0, 0], ["O", "6i", 0.1633, 0.8367, 0.3859], ["O", "6i", 0.1689, 0.8311, 0.8093]], "relaxed_in": "r²SCAN", "starting_structure": "a measured one from the Crystallography Open Database"}, "ground_state": {"method": "r²SCAN", "program": "dft", "energy_above_hull_meV_per_atom": 0, "magnetic_order": "none"}, "notes_on_the_results": {"notes": ["The same calculation in plain r²SCAN gives a mean of 776.46 eV. Part of that difference is the core's own, and alike in all of the element's crystals."]}, "run_times": {"this_property": ["HSE06 single point (24 atoms, 24 k-points): 24 s on 16 vCPUs (AMD EPYC).", "r²SCAN DFPT permittivity and Born charges with their ground state (24 atoms, 36 k-points, 36-point k-mesh for the density and further k-points of its own for the field's response): 22 s on 16 vCPUs (AMD EPYC).", "pydefect, image-charge correction: 3 s on 4 vCPUs (AMD EPYC).", "HSE06 ΔSCF core-level binding energy from a ground state and a spin-polarised core-hole run, 3 runs (72 atoms, 2×2×2 k-mesh): 13 to 18 min each on 32 vCPUs (AMD EPYC), summing to 49 min.", "r²SCAN single point (24 atoms, 24 k-points): 11 s on 4 vCPUs (AMD EPYC).", "r²SCAN ΔSCF core-level binding energy from a ground state and a spin-polarised core-hole run, 3 runs (72 atoms, 2×2×2 k-mesh): 45 to 69 s each on 16 vCPUs (AMD EPYC), summing to 3.0 min.", "Together these used 27 vCPU-hours."]}}